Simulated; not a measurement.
{"formula": "Sc5VRu6", "space_group": "Cmmm", "property": "plasma frequency and Fermi velocity", "method": {"name": "r²SCAN", "program": "The DFT code and BoltzTraP2 26.3.1", "known_error": "In our tests on 28 metals, its plasma frequencies missed the measured ones by 13% in the median and were mostly too high, most of all in the magnets Fe and FeSn, at 1.7 and 2.6 times the measured."}, "notes": ["BoltzTraP2 interpolated the bands from 3381 irreducible k-points. The sums over the Fermi surface are at 300 K, without spin–orbit coupling. The plasma frequency is Drude's, unscreened. All electrons are taken to have one mean free path λ, which isn't calculated. Correlations that make electrons heavier are left out."], "structure": {"cell": {"a": 4.462, "b": 13.374, "c": 6.323}, "sites": [["Sc", "2a", 0, 0, 0], ["Sc", "4i", 0, 0.3336, 0], ["Sc", "4j", 0, 0.3336, 0.5], ["V", "2d", 0, 0, 0.5], ["Ru", "4l", 0, 0.5, 0.2652], ["Ru", "8n", 0, 0.1597, 0.2579]], "relaxed_in": "r²SCAN", "starting_structure": "a calculated one from the Alexandria database"}, "values": {"plasma_frequency_eV": 5.56, "rms_fermi_velocity_1e5_m_per_s": 5.36, "resistivity_times_mean_free_path_1e-16_ohm_m2": 9.42, "lowest_plasma_frequency_eV": 5.39, "highest_plasma_frequency_eV": 5.85, "resistivity_times_mean_free_path_along_best_axis_1e-16_ohm_m2": 8.86, "resistivity_times_mean_free_path_along_worst_axis_1e-16_ohm_m2": 9.82}, "ground_state": {"method": "r²SCAN", "program": "dft", "energy_above_hull_meV_per_atom": 2, "magnetic_order": "none"}, "notes_on_the_results": {"notes": ["The plasma frequency is 5.85 eV along c, 5.43 along a and 5.39 along b, with a root mean square of 5.56. On their own k-mesh, these sums have 0.65 states per eV and atom at the Fermi level.", "The resistivity times λ is 8.86 × 10⁻¹⁶ Ω m² along c, 9.64 along a and 9.82 along b, with a harmonic mean of 9.42."]}, "run_times": {"this_property": ["r²SCAN single point with band energies, 12 runs (12 atoms, 216 k-points): from 8 s (bands at 83 k-points) to 38 s (bands at 1,127 k-points) on 16 vCPUs (AMD EPYC), summing to 4.3 min.", "BoltzTraP2, band interpolation and Boltzmann transport, 4 runs (12 atoms, 8 bands): from 7 s (83 irreducible k-points) to 13 s (1,222 irreducible k-points) on 4 vCPUs (Intel Xeon), summing to 35 s.", "BoltzTraP2, band interpolation and Boltzmann transport (12 atoms, 8 bands, 3,381 irreducible k-points): 42 s on 32 vCPUs (Intel Xeon).", "Together these used 94 vCPU-minutes."]}}